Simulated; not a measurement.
{"formula": "Cu2CoSnS4", "space_group": "I-42m", "property": "the optical frequencies, with the atoms that move in each", "method": {"name": "lattice dynamics at Γ, starting from the crystal as relaxed in r²SCAN+D3", "program": "our DFT code", "run_in": "r²SCAN+D3", "as_run": ["Our DFT code calculated the vibrations at Γ from displacements in r²SCAN+D3, for the relaxed crystal, in its magnetic order and averaged over that order's domains."], "in_general": "The harmonic frequencies at the zone centre of the primitive cell are calculated in the ground state's own method and magnetic order, for a metal or an insulator. They leave out the longitudinal shift, anharmonicity and the rest of the zone, so they can't show that a crystal is stable. Against 15 or more crystals' measurements, r²SCAN's and HSE06's highest frequency was typically 2 or 3% off, more if soft. Our DFT code gives the force constants, or VASP the forces on displaced atoms, from which our own scripts take them. The scripts impose the crystal's symmetry and the acoustic sum rule, and find the modes."}, "notes": ["Our DFT code calculated the vibrations at Γ from displacements in r²SCAN+D3, for the relaxed crystal, in its magnetic order and averaged over that order's domains."], "values": {"lowest_optical_vibration_at_Γ_in_cm⁻¹": 81, "highest_vibration_at_Γ_without_the_longitudinal_shift_in_cm⁻¹": 352}, "structure": {"cell": {"a": 5.345, "c": 10.652}, "sites": [["Cu", "4d", 0, 0.5, 0.25], ["Co", "2a", 0, 0, 0], ["Sn", "2b", 0, 0, 0.5], ["S", "8i", 0.236, 0.236, 0.1316]], "relaxed_in": "r²SCAN+D3", "starting_structure": "a measured one from the Crystallography Open Database"}, "notes_on_the_results": {"notes": ["Optical vibrations at Γ in cm⁻¹, each with the element that has the largest share of its kinetic energy: 81 (×2, 47% Cu), 90 (89% Cu), 109 (×2, 59% Cu), 111 (48% Sn), 165 (67% Cu), 173 (×2, 39% Cu), 264 (×2, 73% S), 291 (100% S), 296 (100% S), 316 (89% S), 320 (×2, 77% S), 322 (60% S), 325 (100% S), 336 (×2, 82% S), 352 (85% S). In a polar crystal these are the transverse frequencies.", "Each element's frequency in cm⁻¹, if one of its atoms moved in every primitive cell, all in step, with the other atoms held, as a root mean square over sites and directions: Cu 141, Co 202, Sn 167 and S 288. The root mean square of all the frequencies at Γ, with the three acoustic ones as zero, is 234 cm⁻¹."]}, "run_times": {"this_calculation": ["Our DFT code, r²SCAN+D3 finite-difference Γ-point phonons with their ground state (16 atoms, 144 k-points, spin-polarised): 29 min on 16 vCPUs (AMD EPYC)."]}}